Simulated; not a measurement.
{"formula": "C27H20Br2O3", "space_group": "P1", "property": "orbital make-up of the electronic states", "method": {"name": "r²SCAN+rVV10, with Löwdin's projections of the states", "program": "our DFT code", "known_error": "In our tests on 61 crystals, our DFT code and VASP agreed within 0.05 eV on a centre and 1 point on a share nine times in ten, but another choice of orbitals often changes a share by 10 to 60% of itself, and typically moves a centre by 0.1 eV, or by 0.3 for an early metal's d and 0.7 for a metal's p."}, "notes": ["Our DFT code projects the states on free atoms' orbitals, made orthogonal by Löwdin's method, and our own script averages over energy, so counts and shares are approximate.", "A shell's centre is the mean energy of the middle 80% of its filled states, over all its element's atoms, and its marks are the means around their 10% and 90% points. Its count includes its share of the bonds, so a formally empty shell has one too.", "What a shell has below the lowest energy that is counted, as in the 2s bands of N, O and F, is left out, so its count can be short.", "Energies are from the valence-band top, and states are counted down to −12 eV. A shell may have gaps between its marks, so its centre is a mean and needn't be a level. Weight in a distant band can pull a mark far out, and the centre too.", "The shares of the highest filled and the lowest empty state are means over any states that are degenerate with them. Those within 0.3 eV can differ, since a flatter band nearby can outweigh that state.", "The rest of the states lies in shells that aren't named, such as most elements' outer s, or in no orbital, as between the atoms.", "These states are calculated without spin–orbit coupling, which would split Br 4p.", "The remaining notes are on the crystal's structure and ground state.", "In a crystal of molecules, the gap in r²SCAN+rVV10 was typically 35 to 45% narrower than by G₀W₀ in our tests."], "values": {"filled_shells": {"C 2p": {"electrons_per_atom": 2.8, "centre_eV": -4.68, "lower_mark_eV": -9.3, "upper_mark_eV": -0.9}, "H 1s": {"electrons_per_atom": 0.7, "centre_eV": -5.33, "lower_mark_eV": -9.9, "upper_mark_eV": -2.7}, "O 2p": {"electrons_per_atom": 4.6, "centre_eV": -3.44, "lower_mark_eV": -6.7, "upper_mark_eV": -0.2}, "Br 4p": {"electrons_per_atom": 5.0, "centre_eV": -2.09, "lower_mark_eV": -5.2, "upper_mark_eV": -0.5}}, "shares_within_0.3_eV_of_the_valence_band_top_percent": {"C 2p": 50, "O 2p": 33, "Br 4p": 14, "H 1s": 1, "the rest": 2}, "shares_within_0.3_eV_of_the_conduction_band_bottom_percent": {"C 2p": 72, "O 2p": 24, "the rest": 3}, "shares_of_the_highest_filled_state_percent": {"C 2p": 54, "O 2p": 26, "Br 4p": 17, "H 1s": 1, "the rest": 2}, "shares_of_the_lowest_empty_state_percent": {"C 2p": 72, "O 2p": 24, "the rest": 3}}, "structure": {"cell": {"a": 8.077, "b": 8.312, "c": 8.962, "alpha": 95.34, "beta": 104.42, "gamma": 108.07}, "sites": [["C", "1a", 0, 0, 0], ["C", "1a", -0.0031, 0.6176, 0.8318], ["C", "1a", 0.0565, 0.5762, 0.1155], ["C", "1a", 0.0794, 0.6964, 0.7049], ["C", "1a", 0.1121, 0.9496, 0.2584], ["C", "1a", 0.1158, 0.9383, 0.1029], ["C", "1a", 0.1411, 0.6542, 0.9912], ["C", "1a", 0.1858, 0.8859, 0.7629], ["C", "1a", 0.1859, 0.4592, 0.3584], ["C", "1a", 0.1891, 0.5154, 0.2177], ["C", "1a", 0.239, 0.8553, 0.0511], ["C", "1a", 0.2968, 0.5814, 1.0018], ["C", "1a", 0.3178, 0.9363, 0.925], ["C", "1a", 0.3287, 0.408, 0.4327], ["C", "1a", 0.3301, 0.5196, 0.1523], ["C", "1a", 0.4702, 0.413, 0.3674], ["C", "1a", 0.4735, 0.4687, 0.2262], ["C", "1a", 0.5871, 0.2024, 0.7082], ["C", "1a", 0.6633, 0.0868, 0.6589], ["C", "1a", 0.6989, 0.3734, 0.7667], ["C", "1a", 0.8461, 0.1376, 0.667], ["C", "1a", 0.8747, 0.068, 0.2016], ["C", "1a", 0.8792, 0.0655, 0.0481], ["C", "1a", 0.8833, 0.4291, 0.775], ["C", "1a", 0.9367, 0.6633, 0.548], ["C", "1a", 0.9555, 0.3087, 0.7252], ["C", "1a", 0.9914, 0.0129, 0.3087], ["H", "1a", -0.0086, 0.0194, 0.4297], ["H", "1a", 0.0027, 1.0002, 0.88], ["H", "1a", 0.0982, 0.3472, 0.7298], ["H", "1a", 0.0744, 0.4541, 0.4065], ["H", "1a", 0.1825, 0.6393, 0.6932], ["H", "1a", 0.2045, 0.9072, 0.3425], ["H", "1a", 0.3312, 0.3628, 0.5426], ["H", "1a", 0.3537, 0.8733, 0.1544], ["H", "1a", 0.3724, 0.0764, 0.9585], ["H", "1a", 0.4303, 0.8919, 0.9165], ["H", "1a", 0.444, 0.1608, 0.7017], ["H", "1a", 0.5792, 0.373, 0.4303], ["H", "1a", 0.5842, 0.4742, 0.1763], ["H", "1a", 0.641, 0.4648, 0.8071], ["H", "1a", 0.7913, 0.1144, 0.9672], ["H", "1a", 0.8303, 0.7148, 0.5593], ["H", "1a", 0.8719, 0.5256, 0.5018], ["H", "1a", 0.9028, 0.6825, 0.8518], ["H", "1a", 0.9035, 0.0457, 0.6285], ["H", "1a", 0.997, 0.7233, 0.4621], ["O", "1a", 0.1689, 0.993, 0.6814], ["O", "1a", 0.3799, 0.5786, 0.9064], ["O", "1a", 0.9069, 0.5664, 0.1254], ["Br", "1a", 0.5164, 0.8512, 0.5778], ["Br", "1a", 0.7075, 0.1555, 0.2666]], "relaxed_in": "r²SCAN+rVV10", "starting_structure": "a measured one from the Crystallography Open Database"}, "ground_state": {"method": "r²SCAN+rVV10", "program": "our DFT code", "energy_above_hull_meV_per_atom": 210, "magnetic_order": "none"}, "notes_on_the_results": {"notes": ["The remaining notes are on the crystal's structure and ground state.", "Its volume ends 6% smaller than in the measured structure from which it began. The calculation leaves out thermal and zero-point expansion."]}, "run_times": {"this_property": ["Our DFT code, r²SCAN+rVV10 single point with density of states (52 atoms, 48 k-points, 392-point k-mesh for the density of states): 12 min on 16 vCPUs (Intel Xeon)."]}}